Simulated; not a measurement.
{"formula": "MgGeF4", "space_group": "C2", "property": "large polarons", "method": {"name": "r²SCAN+rVV10, by Fröhlich's model and Feynman's solution of it, from the band masses, the Born charges and the vibrations at Γ, with the response to a field in r²SCAN", "program": "dft", "known_error": "In our tests on six simple semiconductors and halides, the electrons' coupling lay within 20% of the value that follows from measurements in five (listed by Devreese, arXiv:cond-mat/0004497) and was half of it in CuCl (whose measured phonon we took from memory), and holes, edges of d or f bands and compounds of Pb, Bi or Po weren't tested."}, "notes": ["Masses are in electron masses, at the polar phonons' energy from each band edge, and α is the Fröhlich coupling. The model leaves out short-range forces, which can trap a carrier whatever its α.", "Here k is in the reciprocal vectors of the cell that is given.", "The remaining notes are on the crystal's structure and ground state.", "The gap of a halide in r²SCAN+rVV10 is typically 25 to 35% too narrow, by our tests."], "structure": {"cell": {"a": 13.432, "b": 5.554, "c": 4.689, "beta": 110.22}, "sites": [["Mg", "2a", 0, 0, 0], ["Mg", "2b", 0, 0.4521, 0.5], ["Ge", "4c", 0.1938, 0.8059, 0.6624], ["F", "4c", 0.0592, 0.7438, 0.3224], ["F", "4c", 0.063, 0.2302, 0.3086], ["F", "4c", 0.1321, 0.9841, 0.8923], ["F", "4c", 0.1454, 0.5323, 0.8095]], "relaxed_in": "r²SCAN+rVV10", "starting_structure": "a calculated one from the Alexandria database"}, "values": {"electron_frohlich_coupling": 6.15, "electron_polaron_binding_meV": null, "electron_polaron_mass_m_e": null, "hole_frohlich_coupling": 8.2, "hole_polaron_binding_meV": null, "hole_polaron_mass_m_e": null, "mean_longitudinal_polar_phonon_meV": 50}, "ground_state": {"method": "r²SCAN+rVV10", "program": "dft", "energy_above_hull_meV_per_atom": 92, "magnetic_order": "none"}, "notes_on_the_results": {"notes": ["ε∞ is 2.41 and ε₀ is 5.95, and 1/ε∞ − 1/ε₀, as a mean over directions, is 0.246. The longitudinal polar modes that screen most lie between 19 and 77 meV. One mean stands for them only roughly.", "Electrons, at Γ: the conductivity mass is 1.8, and α uses ⟨√m⟩² = 2.0. Summed over the polar modes, α is 6.15, and with a mean phonon of 50 meV the length √(ħ/2mω) is 6.1 Å. The polaron is bound by 347 meV, and its mass is 23. With the band's anisotropy, the coupling adds to the polaron's mass, to first order, as α = 7.95 would in a round band. By direction and band, the masses run from about 0.76 to 15 or more, so one mass stands for them only roughly. The polaron's binding and mass count as no value, since so strongly coupled a carrier may well trap itself and hop, which a large polaron's model doesn't describe. Another valley at a point near k = (0, 0.28, 0.5), 0.09 eV further from the gap, is left out.", "Holes, at Γ: the conductivity mass is 2.9, and α uses ⟨√m⟩² = 3.6. Summed over the polar modes, α is 8.20, and with a mean phonon of 50 meV the length √(ħ/2mω) is 4.6 Å. The polaron is bound by 500 meV, and its mass is 160. With the band's anisotropy, the coupling adds to the polaron's mass, to first order, as α = 10.38 would in a round band. By direction and band, the masses run from about 1.3 to 13 or more, so one mass stands for them only roughly. The polaron's binding and mass count as no value, since so strongly coupled a carrier may well trap itself and hop, which a large polaron's model doesn't describe.", "Each band within 0.12 eV of an edge is calculated out to 0.4 Å⁻¹ from it, and interpolated smoothly between the calculated directions. The conductivity mass is from the carriers' mean squared speed in those bands, by Boltzmann's weights. Their kT is set to two fifths of the phonons' energy, so that a parabolic band's current would be carried at that energy.", "For the coupling and the range of masses, a band is taken as a parabola in each direction, which understates α and the polaron's mass where it flattens further out. Where it doesn't reach the phonons' energy, the parabola is fitted where it comes nearest to that, and is rough. In the coupling, a split-off band counts by its Boltzmann factor at 300 K, or is left out if it's over 0.04 eV away and flat in some direction. A polaron's mass is the conductivity mass times the factor that Feynman's whole solution gives for the ellipsoid that best fits its band.", "The remaining notes are on the crystal's structure and ground state.", "The crystal's relaxation began in space group P1 with 12 atoms in the primitive cell, and ended within 0.03 Å of the higher symmetry of space group C2."]}, "run_times": {"this_property": ["r²SCAN+rVV10 finite-difference Γ-point phonons with their ground state (12 atoms, 72 k-points): 3.5 min on 16 vCPUs (Intel Xeon).", "r²SCAN DFPT permittivity and Born charges with their ground state (12 atoms, 72 k-points, further k-points of its own for the field's response): 13 s on 16 vCPUs (AMD EPYC).", "r²SCAN+rVV10 single point with band energies (12 atoms, 72 k-points, bands at 189 k-points): 26 s on 16 vCPUs (Intel Xeon).", "r²SCAN+rVV10 single point with band energies, 3 runs (12 atoms, 72 k-points, bands at 15 k-points): 15 to 22 s each on 4 vCPUs (Intel Xeon), summing to 59 s.", "Together these used 70 vCPU-minutes."]}}